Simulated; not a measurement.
{"formula": "MgNpO4", "space_group": "Cmmm", "property": "magnetic ground state among collinear orders", "method": {"name": "r²SCAN+U (U = 1 eV on Np)", "program": "dft", "known_error": "Our tests don't give its error for the magnetic order of a compound of Np or Pu, and it can choose the wrong order, or give one to a crystal that really has none."}, "notes": ["The moments are spins alone, and a site's is that within a sphere whose radius is about 0.4 of its atom's shortest bond.", "A label such as O1 counts that element's sites, in the structure's order.", "The values with spin–orbit coupling rest on a further run, with no atom moved and the spins started along c. All the others leave it out. A small change in an actinide's spin doesn't show that the coupling matters little.", "The moments on neptunium are the spins alone, without the orbital moment, which opposes the spin and is usually as large or larger. The real moments on neptunium, and their order, may be quite different, or they may vanish.", "With spin–orbit coupling a gap in r²SCAN+U is usually too narrow, so it needn't be nearer the real one than the gap without."], "caution": "Some of these results are doubtful; see the notes after them.", "structure": {"cell": {"a": 6.48, "b": 6.644, "c": 3.443}, "sites": [["Mg", "2a", 0, 0, 0], ["Np", "2c", 0.5, 0, 0.5], ["O", "4h", 0.2036, 0, 0.5], ["O", "4i", 0, 0.3062, 0]], "relaxed_in": "r²SCAN+U (U = 1 eV on Np)", "starting_structure": "a calculated one, made by putting other elements into a structure from the Materials Project or the Crystallography Open Database and relaxing it with the learned potential PET-OMat"}, "values": {"magnetic_order": "antiferromagnetic", "kind_of_order_is_decided_in_this_method": true, "net_moment_μB_per_formula_unit": 0.0, "site_moments_μB": {"Np": [0.95, -0.95], "O1": [0.05, -0.05]}, "with_spin_orbit": {"sizes_of_spin_moments_μB": {"Np": 0.87}}, "without_it_on_the_same_k_points": {"sizes_of_spin_moments_μB": {"Np": 0.95}}, "list_of_orders": [{"order": "the ground state's order (spins opposed in all of the Np–Np pairs at 3.44 Å, half at 4.64 Å, all at 6.48 Å and all at 6.64 Å)", "energy_meV_per_magnetic_atom": -6.9}, {"order": "spins opposed in all of the Np–Np pairs at 3.44 Å, half at 4.64 Å, all at 6.48 Å and none at 6.64 Å", "energy_meV_per_magnetic_atom": -6.9}, {"order": "spins opposed in all of the Np–Np pairs at 3.44 Å, half at 4.64 Å, none at 6.48 Å and all at 6.64 Å", "energy_meV_per_magnetic_atom": -6.0}, {"order": "spins opposed in all of the Np–Np pairs at 3.44 Å, none at 4.64 Å, none at 6.48 Å and none at 6.64 Å", "energy_meV_per_magnetic_atom": -5.9}, {"order": "parallel spins", "energy_meV_per_magnetic_atom": 0}]}, "ground_state": {"method": "r²SCAN+U", "program": "dft", "energy_above_hull_meV_per_atom": 0}, "notes_on_the_results": {"notes": ["By their coarse meshes of k-points, the list's energies can be several meV off.", "Spins are opposed in all of the Np–Np pairs at 3.44 Å and in half at 4.64 Å. The spins form alternating (111) layers, 2.8 Å apart.", "This is the lowest state found from ten collinear starts. The list's distances and energies, per Np, are from rougher runs with fewer k-points, on the structure relaxed from parallel spins. With the full k-points, and relaxed only where that promised a gain, this state lies 6.8 meV per Np below parallel spins. Relaxing this order promised next to no gain, so its structure is the one to which the parallel start relaxed. The list leaves out further states, from −5.6 up.", "The electrons with a U may settle in several states, and this is the lowest that a search found in this cell."]}}